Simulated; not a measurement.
{"formula": "K3VS4", "space_group": "Pnma", "property": "Bader charges", "method": {"name": "r²SCAN+rVV10, with Bader's analysis of the density", "program": "our DFT code", "known_error": "In our tests on over 100 crystals, our DFT code's and VASP's mean charges of an element differed by 0.01 e in the median, and by about 0.3 e at most, in perchlorates, where our DFT code's match a calculation with all the electrons."}, "notes": ["A Bader charge is not an oxidation state: in a salt it's usually smaller, and in an alloy it also counts how the atoms share the space.", "Our own script averages the atoms' charges, and gives any maximum of the density on a bond between two like atoms of a non-metal or metalloid to those atoms.", "The remaining notes are on the crystal's structure and ground state.", "The gap in r²SCAN+rVV10 is typically 20 to 30% too narrow, by our tests."], "values": {"mean_charges_e": {"K": 0.83, "V": 1.61, "S": -1.02}, "mean_basin_volumes_Å3": {"K": 21.3, "V": 9.6, "S": 35.4}}, "structure": {"cell": {"a": 9.075, "b": 10.456, "c": 9.077}, "sites": [["K", "4c", 0.1398, 0.25, 0.0886], ["K", "8d", 0.0507, 0.5437, 0.2924], ["V", "4c", 0.2163, 0.25, 0.5165], ["S", "4c", -0.0024, 0.25, 0.4232], ["S", "4c", 0.199, 0.25, 0.752], ["S", "8d", 0.1692, 0.5805, 0.9494]], "relaxed_in": "r²SCAN+rVV10", "starting_structure": "a measured one from the Crystallography Open Database"}, "ground_state": {"method": "r²SCAN+rVV10", "program": "our DFT code", "energy_above_hull_meV_per_atom": 0, "magnetic_order": "none"}, "run_times": {"this_property": ["Our DFT code, r²SCAN+rVV10 single point with Bader charges (32 atoms, 54 k-points): 29 s on 16 vCPUs (AMD EPYC)."]}}